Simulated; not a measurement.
{"formula": "YAg2SbSe4", "space_group": "P2/m", "property": "refractive index and optical absorption", "method": {"name": "r²SCAN by independent particles, moved to HSE06's gap, without excitons, local fields, phonons or spin–orbit coupling", "program": "dft", "known_error": "In our tests on 54 crystals with direct gaps over 1.2 eV, it missed the refractive index measured below the gap by 3% on average, while Abbe numbers were about a quarter too high, and absorption near the edge was often only half the measured."}, "notes": ["If p, d or f levels of Sb form a band edge, spin–orbit coupling mixes them, which can shrink the spread between polarisations.", "The onsets share the error of HSE06's gap. In our tests on 80 compounds of Cu or Ag, HSE06 missed the measured gap by 0.35 eV on average, and was usually too narrow.", "Coordinates of k are in the reciprocal axes of the conventional cell.", "The remaining notes are on the crystal's structure and ground state.", "r²SCAN puts Cu's and Ag's filled d levels too high, so such a compound's gap is typically 0.6 to 1.1 eV too narrow, and can close."], "caution": "Some of these results are doubtful; see the notes after them.", "structure": {"cell": {"a": 6.921, "b": 4.123, "c": 7.187, "beta": 110.49}, "sites": [["Ag", "1a", 0, 0, 0], ["Ag", "1f", 0, 0.5, 0.5], ["Y", "1e", 0.5, 0.5, 0], ["Sb", "1g", 0.5, 0, 0.5], ["Se", "2m", 0.2535, 0, 0.7499], ["Se", "2n", 0.2481, 0.5, 0.2471]], "relaxed_in": "r²SCAN", "starting_structure": "a calculated one from the Alexandria database"}, "values": {"refractive_index_at_long_wavelengths": 3.69, "electronic_permittivity": 13.6, "refractive_index_at_589_nm": 5.13, "refractive_index_at_589_nm_by_polarisation": {"at 34° from a": 4.35, "at 13° from c": 5.36, "along b": 5.6}, "birefringence_at_long_wavelengths": 0.311, "birefringence_at_589_nm": 1.25, "abbe_number": null, "onset_of_direct_absorption_at_1_per_μm_eV": 1.49, "onset_above_band_gap_eV": 1.09, "onset_of_direct_absorption_at_10_per_μm_eV": 1.85, "direct_absorption_at_589_nm_per_μm": 35, "efficiency_of_an_ideal_solar_cell_0.5_μm_thick_by_direct_absorption_percent": 4.2}, "ground_state": {"method": "r²SCAN", "program": "dft", "energy_above_hull_meV_per_atom": 39, "magnetic_order": "none"}, "notes_on_the_results": {"notes": ["Every transition is moved up by 0.36 eV, which makes the least direct gap 1.20 eV, as in HSE06. The band gap in HSE06 is 0.40 eV, and without phonons nothing is absorbed between the two.", "The transition across r²SCAN's least direct gap, at the zone-boundary point k = (0, 0, 0.5), is allowed: its Kane energy 2|p|²/m is 1.04 eV, as a mean over polarisations.", "Some polarisation reaches 1 per μm at 1.27 eV, and at 1.60 eV all of them do, a spread of 0.34 eV. The first polarisation lies at 18° from c and the last at 7° from a, 59° apart.", "Up to 8 eV, the mean ε₂, smoothed, has peaks of 21 at 2.9 eV and 9.3 at 5.7 eV.", "Light of 589 nm lies above the direct gap, so the index there is the real part of a complex one, which we haven't tested and which can change fast with the wavelength. The mean index doesn't rise from 656 nm to 486, where it is 5.14 and 4.26, so it has no Abbe number.", "Sunlight (AM1.5G) offers 66.9 mA/cm² above the band gap of 0.40 eV, of which a film 500 nm thick on a mirror, with no reflection at its front, absorbs 32.6 by direct transitions. With only the radiative loss of a perfect absorber with that gap, a film's efficiency would be 4.2%. With so indirect a gap a real film also absorbs with a phonon's help, as silicon does, and could be far more efficient.", "Spin–orbit coupling, which is left out, narrows the least direct gap by 0.06 eV, and may move the onsets by as much."]}, "run_times": {"this_property": ["HSE06 single point with band energies (8 atoms, 80 k-points, bands at 5 k-points): 38 s on 16 vCPUs (AMD EPYC).", "HSE06 single point (8 atoms, 80 k-points): 67 s on 16 vCPUs (AMD EPYC).", "r²SCAN single point with independent-particle optics, 2 runs (8 atoms, 168 k-points): 25 s (1 k-point for the optics, 18 empty bands) and 9.4 min (41 empty bands) on 4 vCPUs (AMD EPYC).", "Together these used 67 vCPU-minutes."]}}